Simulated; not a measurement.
{"step": "CHC(O)O* → CHCO* + O*", "face": "Ir(100)", "about": "Part of a network of reactions for the thermal atomic layer deposition of Ir on itself. The slab was cut from the crystal at rev-vdW-DF2's lattice (a = 3.859 Å), and is 7.7 Å thick, with its lowest 60% of atoms held. In rev-vdW-DF2 its surface energy is 22% above that of the lowest face that was tried, (111). In rev-vdW-DF2's tests of this slab with Cl, CO and an adatom, a finer k-mesh than the energies' moved an energy of adsorption by up to 0.009 eV (0.5%), a wider cell (where the site was the same) by 0.02 eV (0.9%), and more held layers by 0.06 eV (3.3%), where the percentages are of those energies' mean size. This face is as it was cut. A real clean Ir(100) takes on a denser, nearly hexagonal top layer, which many adsorbates undo, and which wasn't calculated.", "method": "Plane-wave PAW DFT in our DFT code. rev-vdW-DF2 made the structures and vibrations, from starts that learned potentials proposed, and r²SCAN+rVV10, optB88-vdW and RPBE are single points on those structures. optB88-vdW is close kin to rev-vdW-DF2, so their agreement shows little, and RPBE has no dispersion, so it binds large fragments too weakly. A star marks what is adsorbed. Each fragment is alone in its cell on a clean face, where a film that grows is crowded and rough. Energies are electronic, with no zero-point energy unless they say so. The slab is Ir80, with its lowest 48 atoms held, in a cell of 1.19 nm² by 25 Å, with a dipole correction. Its k-mesh is 2×2 shifted for structures and 3×3 shifted for energies, which are extrapolated from a Gaussian smearing of 0.2 eV. Each energy had a search for lower electronic states. rev-vdW-DF2's also tested for a magnet, and the other methods have spin only where it found one. Wavenumbers are with the slab held still, so by the reduced mass the stretch of a bond to one of its atoms is too low, by up to about half where that atom is much the lighter. Reactants and products are each at their lowest found, and apart, from runs that aren't among those timed here. Atoms count as bonded within 1.22 times the sum of their covalent radii plus 0.1 Å, and hollows of different stacking aren't told apart.", "search": "The learned potential PET-MAD began 18 scans and 40 guesses with the bonds half made, and refined the lowest, which it also tried at 24 other places. Another learned potential climbed from 32 copies of the lowest tops. DFT tried 2 of the lowest paths, and a lower one may exist. Moves between sites and conformers are taken to be faster than the step. One calculator jumped between all these structures, which is the likely cause of any warning on its trajectory's energy.", "known_errors": ["Against 15 barriers of small molecules on Ru, Rh, Ir and NiAl, derived from measurements (three are those of functionals that match molecular beams, one of them RPBE), the mean absolute error was 0.41 eV (46% of the mean size) in rev-vdW-DF2, 0.50 (55%) in r²SCAN+rVV10, 0.35 (39%) in optB88-vdW and 0.16 (18%) in RPBE. On average rev-vdW-DF2 put the 7 from the gas 0.56 eV (77%) too low, the 5 splittings on the surface 0.29 eV (31%) too low and the 3 recombinations 0.28 eV (22%) too high. In rev-vdW-DF2, 29 differences between them of over 0.2 eV (0.87 on average) were 58% off, and 86% had the right sign. So rev-vdW-DF2 missed our pass mark (0.2 eV and 25%, with differences under 50% off and 85% right in sign). RPBE met it. Trends between faces are barely tested. No measured case had a halogen, a precursor or a large ligand, or was on Mo or a silicide.", "A random 162 steps were searched again on PET-MAD alone, about three times as hard and from another seed. In rev-vdW-DF2 its top was over 0.1 eV lower (about 14% of a typical barrier) in 24, and that much higher in 11. Only 10 of the lower ones were converged saddles that lead to the products, and those were at most 0.5 eV lower.", "As a test of the program alone, VASP made r²SCAN+rVV10 single points on the same structures for 1099 steps of smaller fragments without spin. Its barriers differed from our DFT code's by a mean 0.004 eV (0.6% of their mean size), and by at most 0.03."], "outcome": "In DFT a rough band between a minimum of the reactants and one of the products showed no saddle above both, so the top is the highest minimum on it.", "top_above_the_reactants_eV": {"rev-vdW-DF2": 0.57, "r²SCAN+rVV10": 0.62, "optB88-vdW": 0.53, "RPBE": 0.56, "range": "0.09 eV, 16% of their mean size (0.09 eV without RPBE)"}, "reaction_energy_eV": {"rev-vdW-DF2": 0.08, "r²SCAN+rVV10": 0.13, "optB88-vdW": 0.1, "RPBE": 0.11, "range": "0.05 eV, 48% of their mean size (0.05 eV without RPBE)", "signs": "agree"}, "rates": {"about": "By transition-state theory, at kT/h over the highest in free energy of the top and the two sides, with no tunnelling, diffusion or count of equivalent paths. Where two fragments meet, a constant is per site, and is to be multiplied by both coverages. The adsorbate's atoms vibrate harmonically on a rigid slab, with imaginary modes and those under 50 cm⁻¹ raised to that, which understates the entropy of what is loosely bound.", "°C": [200, 300, 400], "forward": {"rev-vdW-DF2_zero_point_change_to_the_top_eV": -0.06, "rev-vdW-DF2_prefactor_over_the_top_at_300_°C_per_s": "1.4e+14", "log10_rate_constant_per_s": {"rev-vdW-DF2": [8.6, 9.7, 10.5], "r²SCAN+rVV10": [8.0, 9.2, 10.1], "optB88-vdW": [9.0, 10.0, 10.8], "RPBE": [8.7, 9.8, 10.6], "range": [1.0, 0.8, 0.7], "range_without_RPBE": [1.0, 0.8, 0.7]}}, "backward": {"rev-vdW-DF2_zero_point_change_to_the_top_eV": 0.01, "rev-vdW-DF2_prefactor_over_the_top_at_300_°C_per_s": "5.6e+13", "log10_rate_constant_per_s": {"rev-vdW-DF2": [8.3, 9.3, 10.0], "r²SCAN+rVV10": [8.3, 9.3, 10.0], "optB88-vdW": [8.9, 9.8, 10.5], "RPBE": [8.7, 9.7, 10.4], "range": [0.6, 0.5, 0.5], "range_without_RPBE": [0.6, 0.5, 0.5]}}}, "in_rev-vdW-DF2": {"apart": {"CHC(O)O*": "C to 2 Ir; O to 2 Ir", "CHCO*": "C to 2 Ir; C to 1 Ir", "O*": "O to 2 Ir"}, "along_the_path": {"before": {"eV_against_the_top_on_the_structures_mesh": -0.58, "parting_C3–O4_Å": 1.43, "bonded": "C to 2 Ir; O to 2 Ir"}, "top": {"eV_against_the_top_on_the_structures_mesh": 0.0, "parting_C3–O4_Å": 2.35, "bonded": "C to 2 Ir; O to 2 Ir"}, "after": {"eV_against_the_top_on_the_structures_mesh": 0.0, "parting_C3–O4_Å": 2.35, "bonded": "C to 2 Ir; O to 2 Ir"}}, "at_the_top": {"bonds_to_the_slab_Å": {"C1–Ir(s)": [2.12, 2.12], "O4–Ir(s)": [1.94, 1.94]}, "own_bonds_Å": {"C1–H2": 1.11, "C1–C3": 1.37, "C3–O5": 1.15}, "bader_charge_e": -0.81, "bader_charges_e": {"C1": -0.13, "H2": 0.11, "C3": 1.03, "O4": -0.78, "O5": -1.03}, "work_function_eV": {"clean": 5.81, "with_it": 5.54}, "d_band_centre_of_the_bonded_atoms_when_clean_eV": -2.02, "largest_move_of_a_slab_atom_Å": 0.14, "wavenumbers_cm-1": "50i 32 142 220 299 327 441 493 573 587 700 1027 1113 2082 2917", "structure_Å": "C1 0.00 0.00 1.67; H2 0.00 -0.99 2.17; C3 0.01 0.93 2.68; O4 0.00 2.89 1.38; O5 0.03 1.48 3.69; Ir(s) -1.39 0.09 0.07; Ir(s) 1.39 0.09 0.07; Ir(s) -1.45 2.87 0.10; Ir(s) 1.46 2.87 0.10"}}, "run_times": ["a search for a fragment's poses with the learned potential PET-MAD (85 atoms): 479 s on 16 vCPUs (AMD EPYC).", "a search for a step's saddles with the learned potential PET-MAD (85 atoms): 1,337 s on 16 vCPUs (Intel Xeon).", "rev-vdW-DF2 search for a saddle and its ends in our DFT code, with the learned potential PET-MAD choosing the steps (85 atoms): 3,564 s on 16 vCPUs (Intel Xeon).", "rev-vdW-DF2 relaxation of a slab in our DFT code (80 atoms): 58 s on 16 vCPUs (Intel Xeon).", "rev-vdW-DF2 single point on a slab in our DFT code, with a search for lower electronic states, 3 runs (80 to 85 atoms): 29 to 673 s each on 16 vCPUs (AMD EPYC).", "r²SCAN+rVV10 single point on a slab in our DFT code, with a search for lower electronic states, 2 runs (80 to 85 atoms): 193 to 488 s each on 16 vCPUs (AMD EPYC, Intel Xeon).", "optB88-vdW single point on a slab in our DFT code, with a search for lower electronic states, 2 runs (80 to 85 atoms): 49 to 80 s each on 16 vCPUs (AMD EPYC).", "RPBE single point on a slab in our DFT code, with a search for lower electronic states, 2 runs (80 to 85 atoms): 56 to 80 s each on 16 vCPUs (AMD EPYC).", "searches for saddles and their ends with a learned potential, and not DFT (85 atoms): 21 s on one shared H100.", "rev-vdW-DF2 force constants of an adsorbate by finite differences in our DFT code (85 atoms): 846 s on 16 vCPUs (Intel Xeon)."]}